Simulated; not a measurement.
{"formula": "C4H4Li2O6", "space_group": "C222_1", "property": "spin–orbit splittings at the band edges", "method": {"name": "r²SCAN with spin–orbit coupling", "program": "dft", "known_error": "In our tests on 11 semiconductors with no atom heavier than tellurium, r²SCAN's split-off energies were typically 5% under the measured ones (in Carrier and Wei, arXiv:cond-mat/0403409), while its gaps are usually too narrow, and its spin splittings have had only one test against measurement (Sakano et al., arXiv:1205.3005)."}, "notes": ["The bands, and so the gap, were made self-consistent with spin–orbit coupling, with no atom moved.", "Coordinates of k are in the reciprocal axes of the conventional cell.", "The remaining notes are on the crystal's structure and ground state.", "Another structure of this formula may hold other molecules, as an isomer does, and then isn't a form of the same compound.", "The gap in r²SCAN+rVV10 is typically 20 to 30% too narrow, by our tests."], "caution": "The crystal's structure or ground state is in some doubt; see the notes after the results.", "values": {"r²SCAN_gap_without_the_coupling_eV": 4.94, "r²SCAN_gap_with_the_coupling_eV": 4.94, "valence_top_at": "near k = (0.22, 1, 0)", "conduction_bottom_at": "near k = (0.56, 0, 0)", "valence_spin_splitting_meV": 2, "conduction_spin_splitting_meV": 0}, "structure": {"cell": {"a": 5.544, "b": 9.076, "c": 11.794}, "sites": [["Li", "8c", 0.0937, 0.2062, 0.0679], ["H", "8c", 0.0799, 0.4174, 0.8399], ["H", "8c", 0.1355, 0.077, 0.6475], ["C", "8c", 0.027, 0.4709, 0.1852], ["C", "8c", 0.2056, 0.4296, 0.3763], ["O", "8c", 0.119, 0.0163, 0.1345], ["O", "8c", 0.2097, 0.3113, 0.4321], ["O", "8c", 0.21, 0.369, 0.1556]], "relaxed_in": "r²SCAN+rVV10", "starting_structure": "a measured one from the Crystallography Open Database"}, "ground_state": {"method": "r²SCAN+rVV10", "program": "dft", "energy_above_hull_meV_per_atom": 134, "magnetic_order": "none"}, "notes_on_the_results": {"notes": ["Without the coupling, neither edge is a threefold level that lies clear of the other bands, so no split-off energy is given.", "Spins at the valence edge: the band's two branches lie 2.4 meV apart. The edge is a valley away from the k-points at which time reversal makes them meet, so it has no linear coefficient.", "Spins at the conduction edge: the band's two branches lie within 1 meV of each other. The edge is a valley away from the k-points at which time reversal makes them meet, so it has no linear coefficient.", "The remaining notes are on the crystal's structure and ground state.", "Another structure of this formula, a measured one (COD 4508049) in space group P2_1/c, lies 10 meV per atom below the crystal."]}, "run_times": {"this_property": ["r²SCAN single point (32 atoms, 30 k-points): 15 s on 4 vCPUs (AMD EPYC).", "r²SCAN single point (32 atoms, 120 k-points): 12 s on 16 vCPUs (AMD EPYC).", "r²SCAN single point with band energies, 2 runs (32 atoms, 30 k-points): 11 s (bands at 19 k-points) and 17 s (bands at 60 k-points) on 16 vCPUs (AMD EPYC).", "r²SCAN single point with band energies (32 atoms, 30 k-points, bands at 12 k-points): 18 s on 4 vCPUs (AMD EPYC).", "r²SCAN+SOC single point with band energies (32 atoms, 30 k-points, with a search for the band edges over many further k-points): 93 s on 16 vCPUs (AMD EPYC).", "Together these used 38 vCPU-minutes."]}}